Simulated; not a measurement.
{"formula": "Sr4Ti3Nb2O15", "space_group": "R-3m", "property": "spin–orbit splittings at the band edges", "method": {"name": "r²SCAN with spin–orbit coupling", "program": "dft", "known_error": "In our tests on 11 semiconductors with no atom heavier than tellurium, r²SCAN's split-off energies were typically 5% under the measured ones (in Carrier and Wei, arXiv:cond-mat/0403409), while its gaps are usually too narrow, and its spin splittings have had only one test against measurement (Sakano et al., arXiv:1205.3005)."}, "notes": ["The bands, and so the gap, were made self-consistent with spin–orbit coupling, with no atom moved.", "The crystal has an inversion, which with time reversal keeps every level twofold, so no band's spins are split.", "Coordinates of k are in the reciprocal axes of the conventional cell.", "The remaining notes are on the crystal's structure and ground state.", "The gap in r²SCAN is typically 20 to 30% too narrow, by our tests."], "values": {"r²SCAN_gap_without_the_coupling_eV": 2.13, "r²SCAN_gap_with_the_coupling_eV": 2.11, "valence_top_at": "zone-boundary point k = (0, 0, 1.5)", "conduction_bottom_at": "Γ", "valence_spin_splitting_meV": 0, "valence_spin_splitting_coefficient_α_eV_Å": 0, "conduction_split_off_energy_eV": 0.067, "conduction_spin_splitting_meV": 0, "conduction_spin_splitting_coefficient_α_eV_Å": 0}, "structure": {"cell": {"a": 5.551, "c": 34.091}, "sites": [["Sr", "6c", 0, 0, 0.0988], ["Sr", "6c", 0, 0, 0.3013], ["Ti", "3a", 0, 0, 0], ["Ti", "6c", 0, 0, 0.4], ["Nb", "6c", 0, 0, 0.2001], ["O", "9d", 0.5, 0, 0.5], ["O", "18h", 0.1634, 0.8366, 0.2357], ["O", "18h", 0.1666, 0.8334, 0.0331]], "relaxed_in": "r²SCAN", "starting_structure": "a calculated one from the Materials Project"}, "ground_state": {"method": "r²SCAN", "program": "dft", "energy_above_hull_meV_per_atom": 31, "magnetic_order": "none"}, "notes_on_the_results": {"notes": ["Without the coupling, the valence edge at the zone-boundary point k = (0, 0, 1.5) has three levels within 27 meV. With it, the second pair of levels there lies 23 meV lower than the first, and the third 38 meV lower. The closest fit to one threefold level has a split-off energy of 19 meV. That doesn't count as a value, since unrelated levels can fit so small an energy by chance.", "Without the coupling, the conduction edge at Γ has three levels within 41 meV. With it, the second pair of levels there lies 25 meV higher than the first, and the third 88 meV higher. That fits one threefold level which the crystal field has split, with a split-off energy of 67 meV, though the levels' orbitals weren't examined."]}, "run_times": {"this_property": ["r²SCAN+SOC single point with band energies (24 atoms, 32 k-points, with a search for the band edges over many further k-points): 17 s on 16 vCPUs (AMD EPYC)."]}}